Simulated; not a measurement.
{"formula": "K2FeGe3Se8", "space_group": "P2_1", "property": "a calculation that gave no result", "of": "relaxed structure and ground state", "method": {"name": "optB88-vdW", "program": "VASP 6.6.1", "in_general": "The crystal is relaxed with density functional theory in VASP, a plane-wave PAW code, using optB88-vdW, a nonlocal van der Waals functional, with spin. DFT starts from a learned potential's guess (PET-MAD or PET-OMat) where that lies near the starting structure, and from the starting structure too where the guess goes far. A few collinear magnetic orders are tried wherever a moment survives, and the relaxation keeps the starting symmetry unless such an order lowers it. All this is at 0 K, for perfectly ordered crystals, without zero-point energy, spin–orbit coupling or a Hubbard U. VASP gives the energies, forces and stresses, and our own optimiser moves the atoms and the cell, with the stress corrected for the finite cutoff."}, "notes": ["Its times may leave out other runs that it had begun."], "structure": {"relaxed_in": null, "starting_structure": "a calculated one from the Materials Project", "before_relaxation": {"space_group": "P2_1", "cell": {"a": 7.582, "b": 12.625, "c": 17.846, "beta": 95.96}, "sites": [["K", "2a", 0.2229, 0, 0.0796], ["K", "2a", 0.2371, 0.6272, 0.5769], ["K", "2a", 0.2416, 0.6771, 0.2055], ["K", "2a", 0.258, 0.961, 0.6949], ["Fe", "2a", 0.0072, 0.3177, 0.0915], ["Fe", "2a", 0.4475, 0.8212, 0.3933], ["Ge", "2a", 0.0466, 0.2978, 0.5969], ["Ge", "2a", 0.2521, 0.2724, 0.9267], ["Ge", "2a", 0.2663, 0.2475, 0.2649], ["Ge", "2a", 0.2718, 0.3609, 0.4273], ["Ge", "2a", 0.3112, 0.3852, 0.7688], ["Ge", "2a", 0.4876, 0.8374, 0.8935], ["Se", "2a", 0.0084, 0.8927, 0.5247], ["Se", "2a", 0.0278, 0.1772, 0.1863], ["Se", "2a", 0.0289, 0.7333, 0.034], ["Se", "2a", 0.0569, 0.4449, 0.6875], ["Se", "2a", 0.2132, 0.6924, 0.3937], ["Se", "2a", 0.2235, 0.943, 0.8922], ["Se", "2a", 0.2246, 0.4322, 0.2998], ["Se", "2a", 0.2452, 0.4403, 0.0973], ["Se", "2a", 0.2774, 0.1991, 0.8014], ["Se", "2a", 0.2897, 0.4571, 0.894], ["Se", "2a", 0.2993, 0.1762, 0.3925], ["Se", "2a", 0.3161, 0.1976, 0.6], ["Se", "2a", 0.4106, 0.922, 0.2736], ["Se", "2a", 0.4441, 0.7281, 0.7779], ["Se", "2a", 0.4829, 0.9402, 0.5033], ["Se", "2a", 0.4987, 0.2022, 0.0069]]}}, "notes_on_the_results": {"notes": ["It was stopped before it finished."]}, "run_times": {"this_calculation": ["The learned potential PET-OMat, first guess at the structure, which DFT may not use (56 atoms): 21 s on 4 vCPUs (AMD EPYC).", "VASP, optB88-vdW single point, 11 runs (56 atoms): from 15 min (20 k-points, light settings) to 8.1 h (32 k-points, spin-polarised) on 32 vCPUs, summing to 22 h.", "The learned potential PET-OMat, finite-difference Hessian to precondition DFT's relaxation, 3 runs (56 atoms): 31 s each on 4 vCPUs (AMD EPYC), summing to 93 s.", "VASP, optB88-vdW relaxation, 2 runs (56 atoms, spin-polarised): 2.7 h (6 k-points, 6 steps) and 7.4 h (16 k-points, 8 steps) on 32 vCPUs (AMD EPYC).", "VASP, optB88-vdW single point, unfinished (56 atoms, 36 k-points, spin-polarised): 10 h on 32 vCPUs (Intel Xeon).", "VASP, optB88-vdW relaxation, unfinished (56 atoms, 36 k-points, spin-polarised): 10 h on 32 vCPUs (AMD EPYC).", "Together these used 1669 vCPU-hours."]}}